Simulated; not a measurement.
{"formula": "Ba4MnGa2S6F4", "space_group": "Cmce", "property": "lattice thermal conductivity", "of": {"temperature_K": 600}, "method": {"name": "the phonons' Boltzmann equation with three-phonon, four-phonon and isotope scattering but none by spins, and wave-like tunnelling between branches, on forces from r²SCAN", "program": "The DFT code, phono3py 4.13 and FourPhonon 1.3, with our own scripts for the force constants", "known_error": "In our tests near 300 K, some in PBEsol, crystals that were too anharmonic for this method or had imaginary modes came out at 0.3 to 4 times the measured value."}, "notes": ["An element's sites are numbered in the order in which the structure lists them.", "Wavevectors q are in the reciprocal axes of the conventional cell.", "The remaining notes are on the crystal's structure and ground state.", "r²SCAN can choose the wrong magnetic order, or give one to a crystal that really has none."], "caution": "Some of these results are doubtful; see the notes after them.", "values": {"conductivity_W_per_m_K": null}, "structure": {"cell": {"a": 18.794, "b": 6.157, "c": 12.826}, "sites": [["Ba", "16g", 0.1724, 0.2341, 0.3744], ["Mn", "4a", 0, 0, 0], ["Ga", "8f", 0, 0.1438, 0.6737], ["S", "8f", 0, 0.2305, 0.3431], ["S", "16g", 0.1, 0.2235, 0.1029], ["F", "8d", 0.2475, 0, 0], ["F", "8e", 0.25, 0.4827, 0.25]], "relaxed_in": "r²SCAN", "starting_structure": "a measured one from the Crystallography Open Database"}, "ground_state": {"method": "r²SCAN", "program": "dft", "energy_above_hull_meV_per_atom": 0, "magnetic_order": "antiferromagnetic"}, "notes_on_the_results": {"notes": ["The conductivity isn't settled, since at 600 K the calculated widths of its phonons are on average 12.5% of their frequencies, and we trust this perturbation theory only up to 8%. The fitted force constants give no imaginary phonon.", "The solution itself came to 0.95 W/(m K), as a mean over directions. That and the figures below may be far off, and count as no values. In our tests, crystals that were too anharmonic mostly came out at 0.4 to 0.9 times their measured conductivities, but CuI at 4 times. The force constants were fitted to the forces in 22 randomly displaced supercells, with Born charges found by perturbation theory with PBEsol+U, on the crystal as relaxed in that, with a U of 3.9 eV on Mn.", "By direction, the solution came to 0.84 W/(m K) along a, 1.11 along b and 0.91 along c.", "The forces are those of the antiferromagnetic state that was calculated, at 0 K. Its spins then have less symmetry than the crystal, so the fit averages the force constants over their domains, and misses the harmonic forces by 0.2%. Heat that the spins carry is left out, and so is their scattering of phonons. That scattering would lower the lattice's part, above all where the spins are disordered. In our test at 300 K, MnF₂, MnO and MnTe, and NiO and Fe₂O₃ with a U, came out at 0.7 to 1.4 times their measured conductivities, but Cr₂O₃ at 3.4 times.", "The heat capacity is 1.86 MJ/(m³ K). In displacements as large as classical thermal motion's, the cubic forces are 29% of the harmonic ones. The strongest bonds set that figure, which says little of a loosely held atom. Over all the modes, most of which carry little heat, the phonons' widths are on average 12.5% of their frequencies. Four-phonon collisions make 15% of the scattering of those that carry the heat.", "Half of the heat is carried by phonons below 36 cm⁻¹, and nine tenths below 109, in a spectrum that reaches 405. Half is carried by free paths of over 16 nm, in modes that hold 0.46% of the heat capacity. Half is carried by phonons that are faster than 2.2 km/s, and half by those that live longer than 5.9 ps. These medians follow whichever modes still carry the heat, so more scattering can raise them.", "By frequency, in steps of 25 cm⁻¹ from zero, the shares of the heat are 20, 54, 12, 2, 3, 2, 0, 1 and 1%, with 4% above 225. By branch, counted from the lowest at each wavevector, the first 6 carry 23, 23, 22, 7, 7 and 1%, and the other 96 together 16%.", "These are the 8 modes with the largest shares of the heat on this mesh of 162 wavevectors, each with its number of equivalent wavevectors, its frequency, speed and lifetime, and their joint share: branch 3 at q = (1/3, 0, 0), ×2, 26 cm⁻¹, 4.2 km/s, 28 ps, 7.7%; branch 3 at q = (0, 1/9, 0), ×2, 28 cm⁻¹, 4.4 km/s, 12 ps, 3.7%; branch 3 at q = (1/3, 1/9, 0), ×4, 38 cm⁻¹, 4.2 km/s, 6.8 ps, 3.5%; branch 1 at q = (1/3, 1/9, 0), ×4, 20 cm⁻¹, 2.2 km/s, 20 ps, 2.9%; branch 4 at q = (1/3, 0, 1/3), ×4, 43 cm⁻¹, 3.6 km/s, 5.0 ps, 2.5%; branch 2 at q = (1/3, 1/9, 1/3), ×8, 29 cm⁻¹, 2.2 km/s, 7.8 ps, 2.5%; branch 5 at q = (1/3, 1/9, 1/3), ×8, 50 cm⁻¹, 3.5 km/s, 3.1 ps, 2.4%; branch 5 at q = (0, 1/9, 1/3), ×4, 44 cm⁻¹, 3.8 km/s, 4.2 ps, 2.3%. The modes nearest Γ also stand for the longer waves that the mesh misses, so their shares, and those of the lowest frequencies, depend on the mesh. The four-phonon rates are sampled at random, so the lifetime and share of a mode that is scattered mostly that way can be far off.", "It would be 14% higher without four-phonon scattering, the same with one isotope of each element, and the same by relaxation times. Tunnelling between modes gives 31% of it, or 0.29 W/(m K), which is left out of the shares of the heat above. Our own correction for the longest sound waves, which phono3py's mesh samples poorly, gives 12% of the conductivity. In grains of 100 nm, whose walls scatter every phonon, it is 0.82 W/(m K), or 86% as much. Of the heat in those grains, tunnelling aside, half is carried below 39 cm⁻¹ and nine tenths below 129, and the lowest three branches carry 64%. With the bulk crystal's tunnelling, the conductivity within such a grain is 0.67 W/(m K) along a, 0.98 along b and 0.82 along c. Tunnelling isn't calculated again for the mean values without four-phonon scattering, with one isotope of each element and in grains, but is held at 0.29 W/(m K).", "By the fitted force constants, the lowest optical mode at Γ is 49 cm⁻¹, with 81% of its kinetic energy on Ba and 12% on S; and the lowest mode of the waves that double the cell, at q = (0, 0, 1/2), is 31 cm⁻¹, moving the atoms mostly along a, with 61% of its kinetic energy on Ba, 17% on S (11% on S2) and 11% on Ga. Under 40 cm⁻¹ the fit can be off by tens of cm⁻¹, and can hide a weak instability.", "At 600 K its phonons are strongly damped. Heat then also shifts their frequencies, which is left out, and can change the value by a third or more.", "A separate calculation of its harmonic spectrum, by frozen waves, found no imaginary mode at its own wavevectors.", "The remaining notes are on the crystal's structure and ground state.", "Without a U, the gap in r²SCAN of a compound with moments on an open d shell can be several times too narrow."]}, "run_times": {"this_property": ["Drawing of randomly displaced supercells: 5 s on 4 vCPUs (AMD EPYC).", "r²SCAN single point, 26 runs (spin-polarised): from 51 s (204 atoms, 1 k-point) to 6.5 min (340 atoms, 2 k-points) on 16 vCPUs (AMD EPYC), summing to 61 min.", "PBEsol+U single point, 2 runs (68 atoms, spin-polarised): 25 s (6 k-points) and 66 s (24 k-points) on 16 vCPUs (AMD EPYC).", "PBEsol+U relaxation (68 atoms, 6 k-points, spin-polarised, 5 steps): 62 s on 16 vCPUs (AMD EPYC).", "PBEsol+U single point with band energies, 3 runs (68 atoms, 24 k-points, spin-polarised): from 2.3 min (bands at 10 k-points) to 3.4 min (bands at 29 k-points) on 16 vCPUs (AMD EPYC), summing to 8.9 min.", "PBEsol+U DFPT permittivity and Born charges with their ground state (68 atoms, 12 k-points, spin-polarised): 65 min on 32 vCPUs (AMD EPYC).", "phono3py and FourPhonon, phonon Boltzmann transport with three-phonon scattering and randomly sampled four-phonon processes, after a fit of force constants to given forces (34 atoms, 162 three-phonon q-points): 5.9 min on 16 vCPUs (Intel Xeon).", "Together these used 56 vCPU-hours."]}}